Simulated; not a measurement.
{"formula": "Rb3Ca2Cl7", "space_group": "I4/mmm", "property": "Bader charges", "method": {"name": "r²SCAN+rVV10, with Bader's analysis of the density", "program": "our DFT code", "known_error": "In our tests on over 100 crystals, our DFT code's and VASP's mean charges of an element differed by 0.01 e in the median, and by about 0.3 e at most, in perchlorates, where our DFT code's match a calculation with all the electrons."}, "notes": ["A Bader charge is not an oxidation state: in a salt it's usually smaller, and in an alloy it also counts how the atoms share the space.", "Our own script averages the atoms' charges, and gives any maximum of the density on a bond between two like atoms of a non-metal or metalloid to those atoms.", "The remaining notes are on the crystal's structure and ground state.", "The gap of a halide in r²SCAN+rVV10 is typically 25 to 35% too narrow, by our tests."], "values": {"mean_charges_e": {"Rb": 0.89, "Ca": 1.58, "Cl": -0.83}, "mean_basin_volumes_Å3": {"Rb": 30.4, "Ca": 12.4, "Cl": 35.9}}, "structure": {"cell": {"a": 5.309, "c": 26.852}, "sites": [["Rb", "2a", 0, 0, 0], ["Rb", "4e", 0, 0, 0.1816], ["Ca", "4e", 0, 0, 0.3995], ["Cl", "2b", 0, 0, 0.5], ["Cl", "4e", 0, 0, 0.3003], ["Cl", "8g", 0, 0.5, 0.0963]], "relaxed_in": "r²SCAN+rVV10", "starting_structure": "a calculated one from the Materials Project"}, "ground_state": {"method": "r²SCAN+rVV10", "program": "our DFT code", "energy_above_hull_meV_per_atom": 21, "magnetic_order": "none"}, "notes_on_the_results": {"notes": ["The basins leave out 3% of the cell, where the density is under 0.001 electrons per bohr³."]}, "run_times": {"this_property": ["Our DFT code, r²SCAN+rVV10 single point with Bader charges (12 atoms, 100 k-points): 22 s on 4 vCPUs (Intel Xeon)."]}}